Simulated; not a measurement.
{"formula": "Eu2O3", "space_group": "P-3m1", "property": "Bader charges", "method": {"name": "r²SCAN, with Bader's analysis of the density", "program": "our DFT code", "known_error": "In our tests on over 100 crystals, our DFT code's and VASP's mean charges of an element differed by 0.01 e in the median, and by about 0.3 e at most, in perchlorates, where our DFT code's match a calculation with all the electrons."}, "notes": ["Sites are numbered by element in the order of the structure's list, and are given only where an element's atoms differ by 0.05 e or more.", "A Bader charge is not an oxidation state: in a salt it's usually smaller, and in an alloy it also counts how the atoms share the space.", "Our own script averages the atoms' charges, and gives any maximum of the density on a bond between two like atoms of a non-metal or metalloid to those atoms.", "The remaining notes are on the crystal's structure and ground state.", "A real form can lie above another if it is made at high pressure or temperature. DFT can also misrank two forms, as r²SCAN puts rutile above anatase, and hcp Co above bcc.", "r²SCAN puts Eu's filled 4f levels too high, which narrows the gap of a compound of divalent Eu or closes it, and its volume can be 5% too small. It also binds trivalent Eu too weakly, by about 0.6 eV for each Eu atom beyond its usual error, in our test against measurement.", "Beside the open 4f shell of trivalent Ce, Eu or Yb, the gap in r²SCAN usually opens at the 4f levels, and was 4 to 8 times too narrow in our tests on five oxides.", "r²SCAN can choose the wrong magnetic order, or give one to a crystal that really has none."], "caution": "The crystal's structure or ground state is in some doubt; see the notes after the results.", "structure": {"cell": {"a": 3.765, "c": 5.84}, "sites": [["Eu", "2d", "1/3", "2/3", 0.2438], ["O", "1a", 0, 0, 0], ["O", "2d", "1/3", "2/3", 0.6494]], "relaxed_in": "r²SCAN", "starting_structure": "a calculated one from the Materials Project"}, "values": {"mean_charges_e": {"Eu": 2.02, "O": -1.35}, "charges_of_unlike_sites_e": {"O1": -1.39, "O2": -1.33}, "mean_basin_volumes_Å3": {"Eu": 15.2, "O": 13.8}}, "ground_state": {"method": "r²SCAN", "program": "our DFT code", "energy_above_hull_meV_per_atom": 26, "magnetic_order": "ferromagnetic"}, "notes_on_the_results": {"notes": ["The remaining notes are on the crystal's structure and ground state.", "The crystal lies 26 meV per atom above another structure of this formula, a measured one (COD 2300536) in space group Ia-3.", "Its Eu has a moment of about 6 μB, which marks it as trivalent, or nearly so. The real trivalent ion has no moment in its ground state, since its orbital moment, which is left out here, cancels its spin. r²SCAN also puts its one empty majority-spin 4f level at or just above the Fermi level, which closes any real gap or makes it far too narrow."]}, "run_times": {"this_property": ["Our DFT code, r²SCAN single point with Bader charges (5 atoms, 800 k-points, spin-polarised): 29 s on 4 vCPUs (AMD EPYC)."]}}